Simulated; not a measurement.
{"material": "amorphous La₀.₈Hf₀.₂O₁.₃₇N₀.₁₅ on 4H-SiC", "family": "amorphous insulators on GaN and silicon carbide", "design": {"channel": "4H-SiC", "host": "La", "guest": "Hf", "share": 0.2, "nitrogen": 0.1}, "what": "one periodic stack of partly crystallised La₀.₈Hf₀.₂O₁.₃₇N₀.₁₅ and 4H-SiC(0001), with two interfaces", "formula": "Hf7La28C120H24N6O59Si120", "method": "Quenched from the melt with the learned potential PET-MAD, and partly relaxed in r²SCAN with the channel's inner planes held. The barriers use this stack's line-up, HSE06 edges for the channel, and dielectric-dependent PBE0 edges for the vibrating glass. The channel is two mirrored halves, whose backs are capped with hydrogen and face each other across a gap.", "check_against_measurements": {"summary": "Barriers for holes were compared with 18 photoemission values from three groups, mostly of simple oxides on GaN. A change of insulator within one group's values was 0.63 eV off, against 1.03 eV for predicting no change, but among the metal oxides alone it was hardly better than predicting no change. Barriers for electrons failed the same check (1.6 eV off, no better than no change), and oxynitrides, the interface's own dipole and the other properties are unchecked.", "properties": {"barrier for holes": {"bar": "missed, with an error in a change of 0.63 eV, where 0.5 was allowed and predicting no change gives 1.03", "least_change_taken_as_resolved": "0.65 eV"}}, "failed": {"barrier for electrons": "an error in a change of 1.63 eV, against a bar of 0.50 and 1.60 for predicting no change"}}, "known_limit": "Against 12 measured cases on GaN and SiC, ten of this method's conduction edges were within about 0.8 eV, as often high as low. MgO's was about 3 eV too low, and that of an oxide of Al and Ti 1.5 eV too high. So a change in the barrier for electrons between insulators was no better than predicting none.", "caveats": ["By our own rule, a cell is partly crystallised if its cations' strongest Bragg peak is over half a perfect crystal's. Glassy ones have 0.15 to 0.4 of it, and some lie between.", "The hybrid's gaps of these glasses can miss those of real films by about 2 eV either way. Silica's is 9.9 eV against a measured 8.9 (Afanas'ev and Stesmans, 2000), and MgO's barriers on GaN are 2.3 eV for holes and 0.1 for electrons, against a measured 1.2 and 2.8 (Supardan and colleagues, 2019)."], "caution": "Some of these results are doubtful; see the notes after them.", "quench_ps": 13.8, "partly_crystallised": true, "strongest_bragg_peak_of_the_cations": 0.57, "barriers_ev": {"electrons": 0.175, "holes": 0.768}, "r2scan_gap_at_one_k_point_ev": 1.724, "largest_force_left_ev_angstrom": 0.174, "structure_from_learned_potential": {"lattice_angstrom": [[9.228, 5.328, 0.0], [-9.228, 5.328, 0.0], [0.0, 0.0, 45.924]], "sites_fractional": [["Si", 0.9996, 0.4993, 0.5981], ["Si", 0.1737, 0.8311, 0.5961], ["Si", 0.0029, 0.0009, 0.5964], ["Si", 0.1651, 0.3301, 0.5978], ["Si", 0.3361, 0.6668, 0.5967], ["Si", 0.3325, 0.1645, 0.5973], ["Si", 0.5025, 0.5, 0.5979], ["Si", 0.6683, 0.8368, 0.5978], ["Si", 0.5015, 0.0024, 0.5932], ["Si", 0.6656, 0.3356, 0.5964], ["Si", 0.8385, 0.6703, 0.5979], ["Si", 0.8336, 0.1707, 0.5975], ["C", 0.1675, 0.6628, 0.5829], ["C", 0.3347, 0.001, 0.582], ["C", 0.1682, 0.1667, 0.5829], ["C", 0.3341, 0.4985, 0.5839], ["C", 0.5017, 0.8339, 0.5826], ["C", 0.4985, 0.3323, 0.5831], ["C", 0.669, 0.6694, 0.584], ["C", 0.8346, 0.0027, 0.5839], ["C", 0.6686, 0.1698, 0.5825], ["C", 0.8344, 0.5014, 0.5834], ["C", 0.0054, 0.8346, 0.5832], ["C", 0.0004, 0.3337, 0.5833], ["Si", 0.1662, 0.6652, 0.542], ["Si", 0.3334, 0.0004, 0.5414], ["Si", 0.167, 0.1669, 0.542], ["Si", 0.3333, 0.4994, 0.5425], ["Si", 0.5003, 0.8333, 0.5416], ["Si", 0.4994, 0.3333, 0.5422], ["Si", 0.667, 0.6671, 0.5426], ["Si", 0.8335, 0.0005, 0.5424], ["Si", 0.6671, 0.1673, 0.5416], ["Si", 0.8337, 0.5005, 0.5423], ["Si", 0.0008, 0.8333, 0.5422], ["Si", 0.0001, 0.3335, 0.5423], ["C", 0.1667, 0.5, 0.5283], ["C", 0.3333, 0.8333, 0.5283], ["C", 0.1667, 1.0, 0.5283], ["C", 0.3333, 0.3333, 0.5283], ["C", 0.5, 0.6667, 0.5283], ["C", 0.5, 0.1667, 0.5283], ["C", 0.6667, 0.5, 0.5283], ["C", 0.8333, 0.8333, 0.5283], ["C", 0.6667, 1.0, 0.5283], ["C", 0.8333, 0.3333, 0.5283], ["C", 0.0, 0.6667, 0.5283], ["C", 0.0, 0.1667, 0.5283], ["Si", 0.1667, 0.5, 0.4871], ["Si", 0.3333, 0.8333, 0.4871], ["Si", 0.1667, 1.0, 0.4871], ["Si", 0.3333, 0.3333, 0.4871], ["Si", 0.5, 0.6667, 0.4871], ["Si", 0.5, 0.1667, 0.4871], ["Si", 0.6667, 0.5, 0.4871], ["Si", 0.8333, 0.8333, 0.4871], ["Si", 0.6667, 1.0, 0.4871], ["Si", 0.8333, 0.3333, 0.4871], ["Si", 0.0, 0.6667, 0.4871], ["Si", 0.0, 0.1667, 0.4871], ["C", 0.1667, 0.6667, 0.4733], ["C", 0.3333, 0.0, 0.4733], ["C", 0.1667, 0.1667, 0.4733], ["C", 0.3333, 0.5, 0.4733], ["C", 0.5, 0.8333, 0.4733], ["C", 0.5, 0.3333, 0.4733], ["C", 0.6667, 0.6667, 0.4733], ["C", 0.8333, 0.0, 0.4733], ["C", 0.6667, 0.1667, 0.4733], ["C", 0.8333, 0.5, 0.4733], ["C", 0.0, 0.8333, 0.4733], ["C", 0.0, 0.3333, 0.4733], ["Si", 0.1667, 0.6667, 0.4322], ["Si", 0.3333, 0.0, 0.4322], ["Si", 0.1667, 0.1667, 0.4322], ["Si", 0.3333, 0.5, 0.4322], ["Si", 0.5, 0.8333, 0.4322], ["Si", 0.5, 0.3333, 0.4322], ["Si", 0.6667, 0.6667, 0.4322], ["Si", 0.8333, 0.0, 0.4322], ["Si", 0.6667, 0.1667, 0.4322], ["Si", 0.8333, 0.5, 0.4322], ["Si", 0.0, 0.8333, 0.4322], ["Si", 0.0, 0.3333, 0.4322], ["C", 1.0, 0.5, 0.4187], ["C", 0.1667, 0.8333, 0.4187], ["C", 0.0, 0.0, 0.4187], ["C", 0.1667, 0.3333, 0.4187], ["C", 0.3333, 0.6667, 0.4187], ["C", 0.3333, 0.1667, 0.4187], ["C", 0.5, 0.5, 0.4187], ["C", 0.6667, 0.8333, 0.4187], ["C", 0.5, 1.0, 0.4187], ["C", 0.6667, 0.3333, 0.4187], ["C", 0.8333, 0.6667, 0.4187], ["C", 0.8333, 0.1667, 0.4187], ["Si", 1.0, 0.5, 0.3774], ["Si", 0.1667, 0.8333, 0.3774], ["Si", 0.0, 0.0, 0.3774], ["Si", 0.1667, 0.3333, 0.3774], ["Si", 0.3333, 0.6667, 0.3774], ["Si", 0.3333, 0.1667, 0.3774], ["Si", 0.5, 0.5, 0.3774], ["Si", 0.6667, 0.8333, 0.3774], ["Si", 0.5, 1.0, 0.3774], ["Si", 0.6667, 0.3333, 0.3774], ["Si", 0.8333, 0.6667, 0.3774], ["Si", 0.8333, 0.1667, 0.3774], ["C", 0.1667, 0.6667, 0.3637], ["C", 0.3333, 0.0, 0.3637], ["C", 0.1667, 0.1667, 0.3637], ["C", 0.3333, 0.5, 0.3637], ["C", 0.5, 0.8333, 0.3637], ["C", 0.5, 0.3333, 0.3637], ["C", 0.6667, 0.6667, 0.3637], ["C", 0.8333, 0.0, 0.3637], ["C", 0.6667, 0.1667, 0.3637], ["C", 0.8333, 0.5, 0.3637], ["C", 0.0, 0.8333, 0.3637], ["C", 0.0, 0.3333, 0.3637], ["H", 0.1667, 0.6667, 0.3404], ["H", 0.3333, 0.0, 0.3404], ["H", 0.1667, 0.1667, 0.3404], ["H", 0.3333, 0.5, 0.3404], ["H", 0.5, 0.8333, 0.3404], ["H", 0.5, 0.3333, 0.3404], ["H", 0.6667, 0.6667, 0.3404], ["H", 0.8333, 0.0, 0.3404], ["H", 0.6667, 0.1667, 0.3404], ["H", 0.8333, 0.5, 0.3404], ["H", 0.0, 0.8333, 0.3404], ["H", 0.0, 0.3333, 0.3404], ["Si", 0.9996, 0.5014, 0.999], ["Si", 0.1655, 0.8396, 0.9991], ["Si", 0.9952, 0.9968, 0.0071], ["Si", 0.1572, 0.3276, 0.9969], ["Si", 0.3322, 0.6682, 0.9975], ["Si", 0.3343, 0.1667, 0.0013], ["Si", 0.498, 0.4984, 0.9972], ["Si", 0.6609, 0.8309, 0.9974], ["Si", 0.4961, 0.9994, 0.0], ["Si", 0.6672, 0.3316, 0.9993], ["Si", 0.8337, 0.6667, 1.0], ["Si", 0.8296, 0.1633, 0.0001], ["C", 0.1667, 0.6701, 0.0121], ["C", 0.3317, 0.0002, 0.0145], ["C", 0.1654, 0.1664, 0.0141], ["C", 0.3294, 0.4979, 0.0111], ["C", 0.4977, 0.8323, 0.0129], ["C", 0.5009, 0.335, 0.0131], ["C", 0.6642, 0.666, 0.0122], ["C", 0.8267, 0.9957, 0.014], ["C", 0.6639, 0.1647, 0.0138], ["C", 0.8325, 0.4995, 0.0133], ["C", 0.9982, 0.8308, 0.0152], ["C", 0.9966, 0.3327, 0.0133], ["Si", 0.1671, 0.6673, 0.054], ["Si", 0.3332, 0.9997, 0.0551], ["Si", 0.1668, 0.1673, 0.0553], ["Si", 0.3325, 0.4998, 0.0534], ["Si", 0.4995, 0.8327, 0.0542], ["Si", 0.5007, 0.3343, 0.0544], ["Si", 0.6655, 0.6663, 0.0539], ["Si", 0.8315, 0.9988, 0.0554], ["Si", 0.6662, 0.1666, 0.0547], ["Si", 0.833, 0.4995, 0.0545], ["Si", 0.9999, 0.8325, 0.0558], ["Si", 0.9998, 0.3339, 0.0543], ["C", 0.1667, 0.5, 0.0684], ["C", 0.3333, 0.8333, 0.0684], ["C", 0.1667, 1.0, 0.0684], ["C", 0.3333, 0.3333, 0.0684], ["C", 0.5, 0.6667, 0.0684], ["C", 0.5, 0.1667, 0.0684], ["C", 0.6667, 0.5, 0.0684], ["C", 0.8333, 0.8333, 0.0684], ["C", 0.6667, 1.0, 0.0684], ["C", 0.8333, 0.3333, 0.0684], ["C", 0.0, 0.6667, 0.0684], ["C", 0.0, 0.1667, 0.0684], ["Si", 0.1667, 0.5, 0.1097], ["Si", 0.3333, 0.8333, 0.1097], ["Si", 0.1667, 1.0, 0.1097], ["Si", 0.3333, 0.3333, 0.1097], ["Si", 0.5, 0.6667, 0.1097], ["Si", 0.5, 0.1667, 0.1097], ["Si", 0.6667, 0.5, 0.1097], ["Si", 0.8333, 0.8333, 0.1097], ["Si", 0.6667, 1.0, 0.1097], ["Si", 0.8333, 0.3333, 0.1097], ["Si", 0.0, 0.6667, 0.1097], ["Si", 0.0, 0.1667, 0.1097], ["C", 0.1667, 0.6667, 0.1234], ["C", 0.3333, 0.0, 0.1234], ["C", 0.1667, 0.1667, 0.1234], ["C", 0.3333, 0.5, 0.1234], ["C", 0.5, 0.8333, 0.1234], ["C", 0.5, 0.3333, 0.1234], ["C", 0.6667, 0.6667, 0.1234], ["C", 0.8333, 0.0, 0.1234], ["C", 0.6667, 0.1667, 0.1234], ["C", 0.8333, 0.5, 0.1234], ["C", 0.0, 0.8333, 0.1234], ["C", 0.0, 0.3333, 0.1234], ["Si", 0.1667, 0.6667, 0.1645], ["Si", 0.3333, 0.0, 0.1645], ["Si", 0.1667, 0.1667, 0.1645], ["Si", 0.3333, 0.5, 0.1645], ["Si", 0.5, 0.8333, 0.1645], ["Si", 0.5, 0.3333, 0.1645], ["Si", 0.6667, 0.6667, 0.1645], ["Si", 0.8333, 0.0, 0.1645], ["Si", 0.6667, 0.1667, 0.1645], ["Si", 0.8333, 0.5, 0.1645], ["Si", 0.0, 0.8333, 0.1645], ["Si", 0.0, 0.3333, 0.1645], ["C", 1.0, 0.5, 0.1781], ["C", 0.1667, 0.8333, 0.1781], ["C", 0.0, 0.0, 0.1781], ["C", 0.1667, 0.3333, 0.1781], ["C", 0.3333, 0.6667, 0.1781], ["C", 0.3333, 0.1667, 0.1781], ["C", 0.5, 0.5, 0.1781], ["C", 0.6667, 0.8333, 0.1781], ["C", 0.5, 1.0, 0.1781], ["C", 0.6667, 0.3333, 0.1781], ["C", 0.8333, 0.6667, 0.1781], ["C", 0.8333, 0.1667, 0.1781], ["Si", 1.0, 0.5, 0.2193], ["Si", 0.1667, 0.8333, 0.2193], ["Si", 0.0, 0.0, 0.2193], ["Si", 0.1667, 0.3333, 0.2193], ["Si", 0.3333, 0.6667, 0.2193], ["Si", 0.3333, 0.1667, 0.2193], ["Si", 0.5, 0.5, 0.2193], ["Si", 0.6667, 0.8333, 0.2193], ["Si", 0.5, 1.0, 0.2193], ["Si", 0.6667, 0.3333, 0.2193], ["Si", 0.8333, 0.6667, 0.2193], ["Si", 0.8333, 0.1667, 0.2193], ["C", 0.1667, 0.6667, 0.233], ["C", 0.3333, 0.0, 0.233], ["C", 0.1667, 0.1667, 0.233], ["C", 0.3333, 0.5, 0.233], ["C", 0.5, 0.8333, 0.233], ["C", 0.5, 0.3333, 0.233], ["C", 0.6667, 0.6667, 0.233], ["C", 0.8333, 0.0, 0.233], ["C", 0.6667, 0.1667, 0.233], ["C", 0.8333, 0.5, 0.233], ["C", 0.0, 0.8333, 0.233], ["C", 0.0, 0.3333, 0.233], ["H", 0.1667, 0.6667, 0.2563], ["H", 0.3333, 0.0, 0.2563], ["H", 0.1667, 0.1667, 0.2563], ["H", 0.3333, 0.5, 0.2563], ["H", 0.5, 0.8333, 0.2563], ["H", 0.5, 0.3333, 0.2563], ["H", 0.6667, 0.6667, 0.2563], ["H", 0.8333, 0.0, 0.2563], ["H", 0.6667, 0.1667, 0.2563], ["H", 0.8333, 0.5, 0.2563], ["H", 0.0, 0.8333, 0.2563], ["H", 0.0, 0.3333, 0.2563], ["O", 0.941, 0.8686, 0.9134], ["O", 0.1395, 0.5639, 0.8358], ["La", 0.2285, 0.8122, 0.7332], ["N", 0.429, 0.8298, 0.8497], ["La", 0.8652, 0.3106, 0.9324], ["O", 0.0846, 0.4433, 0.9036], ["O", 0.853, 0.6825, 0.9651], ["O", 0.7732, 0.3318, 0.7507], ["O", 0.4614, 0.528, 0.69], ["O", 0.638, 0.1042, 0.8083], ["N", 0.6884, 0.6646, 0.8569], ["O", 0.7541, 0.4776, 0.6865], ["O", 0.7767, 0.9765, 0.8466], ["O", 0.0267, 0.3561, 0.7873], ["La", 0.4843, 0.3066, 0.668], ["N", 0.9705, 0.3373, 0.6879], ["O", 0.1732, 0.2257, 0.6987], ["O", 0.9667, 0.631, 0.7428], ["Hf", 0.8244, 0.3504, 0.6622], ["O", 0.8495, 0.6832, 0.6329], ["Hf", 0.2913, 0.1902, 0.7278], ["O", 0.3272, 0.1495, 0.6327], ["N", 0.1997, 0.9835, 0.8506], ["La", 0.059, 0.3456, 0.7358], ["O", 0.0067, 0.0045, 0.6318], ["O", 0.4816, 0.9954, 0.9646], ["La", 0.9485, 0.118, 0.6689], ["O", 0.5182, 0.3161, 0.7332], ["O", 0.9295, 0.9127, 0.797], ["O", 0.0114, 0.6933, 0.8702], ["La", 0.2947, 0.4628, 0.9287], ["Hf", 0.7548, 0.4897, 0.7298], ["O", 0.0997, 0.2419, 0.8379], ["O", 0.3394, 0.6794, 0.9613], ["La", 0.8658, 0.1115, 0.8049], ["O", 0.2506, 0.3172, 0.7559], ["Hf", 0.4943, 0.677, 0.861], ["O", 0.3506, 0.6785, 0.632], ["O", 0.3016, 0.8257, 0.9087], ["O", 0.641, 0.1681, 0.6806], ["La", 0.5776, 0.26, 0.7866], ["La", 0.7037, 0.6866, 0.8022], ["O", 0.5099, 0.4959, 0.6332], ["La", 0.6554, 0.0905, 0.7277], ["La", 0.3316, 0.2377, 0.8623], ["O", 0.8001, 0.5017, 0.9129], ["La", 0.8796, 0.8951, 0.74], ["O", 0.8828, 0.1136, 0.7445], ["O", 0.0004, 0.5058, 0.9634], ["O", 0.6113, 0.0565, 0.9136], ["O", 0.2791, 0.2253, 0.9112], ["La", 0.4822, 0.6741, 0.7286], ["O", 0.8256, 0.1823, 0.6331], ["Hf", 0.2165, 0.7995, 0.8531], ["O", 0.6428, 0.8447, 0.7684], ["La", 0.7026, 0.6737, 0.9298], ["N", 0.3274, 0.7419, 0.6962], ["La", 0.4895, 0.9027, 0.6615], ["La", 0.0039, 0.558, 0.7921], ["O", 0.662, 0.3322, 0.6318], ["O", 0.2778, 0.6415, 0.7613], ["O", 0.3233, 0.0678, 0.6957], ["O", 0.7611, 0.4942, 0.8056], ["O", 0.6701, 0.3217, 0.9638], ["O", 0.8654, 0.3062, 0.8577], ["O", 0.4408, 0.0026, 0.7578], ["La", 0.2309, 0.5049, 0.6672], ["O", 0.6635, 0.8467, 0.6335], ["O", 0.8218, 0.1458, 0.9654], ["O", 0.2016, 0.8325, 0.6307], ["O", 0.5503, 0.2523, 0.8752], ["O", 0.1502, 0.0014, 0.7467], ["La", 0.9295, 0.887, 0.8645], ["O", 0.5156, 0.72, 0.9062], ["La", 0.1799, 0.0099, 0.7998], ["La", 0.6263, 0.0705, 0.8627], ["O", 0.1545, 0.8616, 0.9643], ["O", 0.9196, 0.8814, 0.6908], ["O", 0.4745, 0.6352, 0.8146], ["O", 0.6995, 0.6351, 0.743], ["La", 0.4504, 0.8413, 0.7963], ["O", 0.1946, 0.8018, 0.8066], ["O", 0.5026, 0.4989, 0.9613], ["O", 0.6493, 0.8872, 0.6994], ["N", 0.1369, 0.3004, 0.9605], ["La", 0.052, 0.6934, 0.9265], ["O", 0.9914, 0.4908, 0.6337], ["O", 0.3302, 0.1626, 0.9661], ["O", 0.6513, 0.8301, 0.9617], ["Hf", 0.4737, 0.8569, 0.9321], ["La", 0.4921, 0.1939, 0.93], ["La", 0.7704, 0.4818, 0.8641], ["O", 0.1539, 0.3191, 0.633], ["La", 0.2688, 0.4177, 0.8014], ["O", 0.3228, 0.4764, 0.8674], ["La", 0.1297, 0.9295, 0.6639], ["La", 0.0997, 0.0682, 0.9444], ["O", 0.3755, 0.2586, 0.8087], ["La", 0.6972, 0.6936, 0.6663], ["Hf", 0.0801, 0.3974, 0.8614]]}, "structure_after_r2scan": {"lattice_angstrom": [[9.228, 5.328, 0.0], [-9.228, 5.328, 0.0], [0.0, 0.0, 45.924]], "sites_fractional": [["Si", 0.999, 0.4993, 0.5973], ["Si", 0.1726, 0.8313, 0.597], ["Si", 0.0026, 0.001, 0.5973], ["Si", 0.1645, 0.33, 0.5972], ["Si", 0.3331, 0.6653, 0.5974], ["Si", 0.335, 0.1676, 0.5972], ["Si", 0.5015, 0.5003, 0.5982], ["Si", 0.67, 0.8367, 0.5981], ["Si", 0.501, 0.0023, 0.5878], ["Si", 0.6669, 0.3374, 0.5967], ["Si", 0.8379, 0.6691, 0.5977], ["Si", 0.8365, 0.1705, 0.5976], ["C", 0.1674, 0.6644, 0.5832], ["C", 0.334, 0.0014, 0.5821], ["C", 0.1685, 0.1662, 0.5831], ["C", 0.334, 0.4995, 0.584], ["C", 0.5013, 0.8338, 0.5834], ["C", 0.5002, 0.334, 0.5832], ["C", 0.6683, 0.669, 0.5842], ["C", 0.8349, 0.0023, 0.584], ["C", 0.6692, 0.1697, 0.5831], ["C", 0.8339, 0.5011, 0.583], ["C", 0.0052, 0.8351, 0.5837], ["C", 0.0003, 0.3338, 0.5829], ["Si", 0.1658, 0.6652, 0.5423], ["Si", 0.3324, 0.0003, 0.5408], ["Si", 0.1671, 0.1669, 0.5423], ["Si", 0.3328, 0.4993, 0.5426], ["Si", 0.5001, 0.8325, 0.5412], ["Si", 0.4998, 0.3341, 0.5423], ["Si", 0.6672, 0.6671, 0.5428], ["Si", 0.8342, 0.0004, 0.5425], ["Si", 0.6679, 0.168, 0.5411], ["Si", 0.8333, 0.5007, 0.5423], ["Si", 0.0008, 0.8332, 0.5425], ["Si", 0.0003, 0.3333, 0.5422], ["C", 0.1667, 0.5, 0.5283], ["C", 0.3333, 0.8333, 0.5283], ["C", 0.1667, 1.0, 0.5283], ["C", 0.3333, 0.3333, 0.5283], ["C", 0.5, 0.6667, 0.5283], ["C", 0.5, 0.1667, 0.5283], ["C", 0.6667, 0.5, 0.5283], ["C", 0.8333, 0.8333, 0.5283], ["C", 0.6667, 1.0, 0.5283], ["C", 0.8333, 0.3333, 0.5283], ["C", 0.0, 0.6667, 0.5283], ["C", 0.0, 0.1667, 0.5283], ["Si", 0.1667, 0.5, 0.4871], ["Si", 0.3333, 0.8333, 0.4871], ["Si", 0.1667, 1.0, 0.4871], ["Si", 0.3333, 0.3333, 0.4871], ["Si", 0.5, 0.6667, 0.4871], ["Si", 0.5, 0.1667, 0.4871], ["Si", 0.6667, 0.5, 0.4871], ["Si", 0.8333, 0.8333, 0.4871], ["Si", 0.6667, 1.0, 0.4871], ["Si", 0.8333, 0.3333, 0.4871], ["Si", 0.0, 0.6667, 0.4871], ["Si", 0.0, 0.1667, 0.4871], ["C", 0.1667, 0.6667, 0.4733], ["C", 0.3333, 0.0, 0.4733], ["C", 0.1667, 0.1667, 0.4733], ["C", 0.3333, 0.5, 0.4733], ["C", 0.5, 0.8333, 0.4733], ["C", 0.5, 0.3333, 0.4733], ["C", 0.6667, 0.6667, 0.4733], ["C", 0.8333, 0.0, 0.4733], ["C", 0.6667, 0.1667, 0.4733], ["C", 0.8333, 0.5, 0.4733], ["C", 0.0, 0.8333, 0.4733], ["C", 0.0, 0.3333, 0.4733], ["Si", 0.1667, 0.6667, 0.4322], ["Si", 0.3333, 0.0, 0.4322], ["Si", 0.1667, 0.1667, 0.4322], ["Si", 0.3333, 0.5, 0.4322], ["Si", 0.5, 0.8333, 0.4322], ["Si", 0.5, 0.3333, 0.4322], ["Si", 0.6667, 0.6667, 0.4322], ["Si", 0.8333, 0.0, 0.4322], ["Si", 0.6667, 0.1667, 0.4322], ["Si", 0.8333, 0.5, 0.4322], ["Si", 0.0, 0.8333, 0.4322], ["Si", 0.0, 0.3333, 0.4322], ["C", 1.0, 0.5, 0.4187], ["C", 0.1667, 0.8333, 0.4187], ["C", 0.0, 0.0, 0.4187], ["C", 0.1667, 0.3333, 0.4187], ["C", 0.3333, 0.6667, 0.4187], ["C", 0.3333, 0.1667, 0.4187], ["C", 0.5, 0.5, 0.4187], ["C", 0.6667, 0.8333, 0.4187], ["C", 0.5, 1.0, 0.4187], ["C", 0.6667, 0.3333, 0.4187], ["C", 0.8333, 0.6667, 0.4187], ["C", 0.8333, 0.1667, 0.4187], ["Si", 1.0, 0.5, 0.3774], ["Si", 0.1667, 0.8333, 0.3774], ["Si", 0.0, 0.0, 0.3774], ["Si", 0.1667, 0.3333, 0.3774], ["Si", 0.3333, 0.6667, 0.3774], ["Si", 0.3333, 0.1667, 0.3774], ["Si", 0.5, 0.5, 0.3774], ["Si", 0.6667, 0.8333, 0.3774], ["Si", 0.5, 1.0, 0.3774], ["Si", 0.6667, 0.3333, 0.3774], ["Si", 0.8333, 0.6667, 0.3774], ["Si", 0.8333, 0.1667, 0.3774], ["C", 0.1667, 0.6667, 0.3637], ["C", 0.3333, 0.0, 0.3637], ["C", 0.1667, 0.1667, 0.3637], ["C", 0.3333, 0.5, 0.3637], ["C", 0.5, 0.8333, 0.3637], ["C", 0.5, 0.3333, 0.3637], ["C", 0.6667, 0.6667, 0.3637], ["C", 0.8333, 0.0, 0.3637], ["C", 0.6667, 0.1667, 0.3637], ["C", 0.8333, 0.5, 0.3637], ["C", 0.0, 0.8333, 0.3637], ["C", 0.0, 0.3333, 0.3637], ["H", 0.1667, 0.6667, 0.3404], ["H", 0.3333, 0.0, 0.3404], ["H", 0.1667, 0.1667, 0.3404], ["H", 0.3333, 0.5, 0.3404], ["H", 0.5, 0.8333, 0.3404], ["H", 0.5, 0.3333, 0.3404], ["H", 0.6667, 0.6667, 0.3404], ["H", 0.8333, 0.0, 0.3404], ["H", 0.6667, 0.1667, 0.3404], ["H", 0.8333, 0.5, 0.3404], ["H", 0.0, 0.8333, 0.3404], ["H", 0.0, 0.3333, 0.3404], ["Si", 0.9994, 0.5018, 0.9992], ["Si", 0.1665, 0.8394, 0.9993], ["Si", 0.9962, 0.9964, 0.0102], ["Si", 0.1571, 0.3282, 0.9967], ["Si", 0.3326, 0.6697, 0.9974], ["Si", 0.3388, 0.166, 0.001], ["Si", 0.4986, 0.4972, 0.9969], ["Si", 0.6604, 0.8301, 0.9982], ["Si", 0.4966, 0.9985, 0.0004], ["Si", 0.6697, 0.3311, 0.0005], ["Si", 0.8316, 0.6653, 0.0], ["Si", 0.8294, 0.1618, 0.001], ["C", 0.1667, 0.6698, 0.0122], ["C", 0.3322, 0.9995, 0.0147], ["C", 0.1665, 0.1655, 0.0132], ["C", 0.33, 0.4981, 0.0106], ["C", 0.4979, 0.832, 0.0133], ["C", 0.5021, 0.3349, 0.0132], ["C", 0.6635, 0.6648, 0.0123], ["C", 0.8283, 0.995, 0.0144], ["C", 0.6643, 0.1632, 0.0145], ["C", 0.8335, 0.5005, 0.0138], ["C", 0.9978, 0.8304, 0.015], ["C", 0.9968, 0.3327, 0.0132], ["Si", 0.1674, 0.6675, 0.0539], ["Si", 0.3335, 0.9995, 0.055], ["Si", 0.1675, 0.1675, 0.0554], ["Si", 0.3326, 0.5001, 0.0531], ["Si", 0.4991, 0.8322, 0.0543], ["Si", 0.5011, 0.3342, 0.0544], ["Si", 0.6649, 0.6655, 0.0539], ["Si", 0.8311, 0.9985, 0.0559], ["Si", 0.6661, 0.1663, 0.0549], ["Si", 0.833, 0.4997, 0.0546], ["Si", 0.9997, 0.8318, 0.0561], ["Si", 0.9998, 0.3343, 0.0542], ["C", 0.1667, 0.5, 0.0684], ["C", 0.3333, 0.8333, 0.0684], ["C", 0.1667, 1.0, 0.0684], ["C", 0.3333, 0.3333, 0.0684], ["C", 0.5, 0.6667, 0.0684], ["C", 0.5, 0.1667, 0.0684], ["C", 0.6667, 0.5, 0.0684], ["C", 0.8333, 0.8333, 0.0684], ["C", 0.6667, 1.0, 0.0684], ["C", 0.8333, 0.3333, 0.0684], ["C", 0.0, 0.6667, 0.0684], ["C", 0.0, 0.1667, 0.0684], ["Si", 0.1667, 0.5, 0.1097], ["Si", 0.3333, 0.8333, 0.1097], ["Si", 0.1667, 1.0, 0.1097], ["Si", 0.3333, 0.3333, 0.1097], ["Si", 0.5, 0.6667, 0.1097], ["Si", 0.5, 0.1667, 0.1097], ["Si", 0.6667, 0.5, 0.1097], ["Si", 0.8333, 0.8333, 0.1097], ["Si", 0.6667, 1.0, 0.1097], ["Si", 0.8333, 0.3333, 0.1097], ["Si", 0.0, 0.6667, 0.1097], ["Si", 0.0, 0.1667, 0.1097], ["C", 0.1667, 0.6667, 0.1234], ["C", 0.3333, 0.0, 0.1234], ["C", 0.1667, 0.1667, 0.1234], ["C", 0.3333, 0.5, 0.1234], ["C", 0.5, 0.8333, 0.1234], ["C", 0.5, 0.3333, 0.1234], ["C", 0.6667, 0.6667, 0.1234], ["C", 0.8333, 0.0, 0.1234], ["C", 0.6667, 0.1667, 0.1234], ["C", 0.8333, 0.5, 0.1234], ["C", 0.0, 0.8333, 0.1234], ["C", 0.0, 0.3333, 0.1234], ["Si", 0.1667, 0.6667, 0.1645], ["Si", 0.3333, 0.0, 0.1645], ["Si", 0.1667, 0.1667, 0.1645], ["Si", 0.3333, 0.5, 0.1645], ["Si", 0.5, 0.8333, 0.1645], ["Si", 0.5, 0.3333, 0.1645], ["Si", 0.6667, 0.6667, 0.1645], ["Si", 0.8333, 0.0, 0.1645], ["Si", 0.6667, 0.1667, 0.1645], ["Si", 0.8333, 0.5, 0.1645], ["Si", 0.0, 0.8333, 0.1645], ["Si", 0.0, 0.3333, 0.1645], ["C", 1.0, 0.5, 0.1781], ["C", 0.1667, 0.8333, 0.1781], ["C", 0.0, 0.0, 0.1781], ["C", 0.1667, 0.3333, 0.1781], ["C", 0.3333, 0.6667, 0.1781], ["C", 0.3333, 0.1667, 0.1781], ["C", 0.5, 0.5, 0.1781], ["C", 0.6667, 0.8333, 0.1781], ["C", 0.5, 1.0, 0.1781], ["C", 0.6667, 0.3333, 0.1781], ["C", 0.8333, 0.6667, 0.1781], ["C", 0.8333, 0.1667, 0.1781], ["Si", 1.0, 0.5, 0.2193], ["Si", 0.1667, 0.8333, 0.2193], ["Si", 0.0, 0.0, 0.2193], ["Si", 0.1667, 0.3333, 0.2193], ["Si", 0.3333, 0.6667, 0.2193], ["Si", 0.3333, 0.1667, 0.2193], ["Si", 0.5, 0.5, 0.2193], ["Si", 0.6667, 0.8333, 0.2193], ["Si", 0.5, 1.0, 0.2193], ["Si", 0.6667, 0.3333, 0.2193], ["Si", 0.8333, 0.6667, 0.2193], ["Si", 0.8333, 0.1667, 0.2193], ["C", 0.1667, 0.6667, 0.233], ["C", 0.3333, 0.0, 0.233], ["C", 0.1667, 0.1667, 0.233], ["C", 0.3333, 0.5, 0.233], ["C", 0.5, 0.8333, 0.233], ["C", 0.5, 0.3333, 0.233], ["C", 0.6667, 0.6667, 0.233], ["C", 0.8333, 0.0, 0.233], ["C", 0.6667, 0.1667, 0.233], ["C", 0.8333, 0.5, 0.233], ["C", 0.0, 0.8333, 0.233], ["C", 0.0, 0.3333, 0.233], ["H", 0.1667, 0.6667, 0.2563], ["H", 0.3333, 0.0, 0.2563], ["H", 0.1667, 0.1667, 0.2563], ["H", 0.3333, 0.5, 0.2563], ["H", 0.5, 0.8333, 0.2563], ["H", 0.5, 0.3333, 0.2563], ["H", 0.6667, 0.6667, 0.2563], ["H", 0.8333, 0.0, 0.2563], ["H", 0.6667, 0.1667, 0.2563], ["H", 0.8333, 0.5, 0.2563], ["H", 0.0, 0.8333, 0.2563], ["H", 0.0, 0.3333, 0.2563], ["O", 0.9444, 0.8723, 0.9147], ["O", 0.1827, 0.5816, 0.837], ["La", 0.2303, 0.8141, 0.7335], ["N", 0.445, 0.8466, 0.852], ["La", 0.8662, 0.3004, 0.9346], ["O", 0.0681, 0.4262, 0.9028], ["O", 0.8484, 0.681, 0.9651], ["O", 0.7632, 0.3159, 0.7503], ["O", 0.4854, 0.5294, 0.6905], ["O", 0.642, 0.1029, 0.8099], ["N", 0.6903, 0.6847, 0.8588], ["O", 0.7602, 0.4744, 0.6882], ["O", 0.8243, 0.0448, 0.8557], ["O", 0.0312, 0.3614, 0.7875], ["La", 0.4941, 0.3167, 0.6681], ["N", 0.995, 0.3537, 0.6856], ["O", 0.2113, 0.2208, 0.6894], ["O", 0.9744, 0.5977, 0.744], ["Hf", 0.8356, 0.3559, 0.6615], ["O", 0.8461, 0.6759, 0.6326], ["Hf", 0.2961, 0.2072, 0.7272], ["O", 0.3382, 0.1552, 0.6326], ["N", 0.206, 0.9939, 0.8538], ["La", 0.0323, 0.3856, 0.7356], ["O", 0.0022, 0.0041, 0.6328], ["O", 0.4798, 0.9923, 0.9653], ["La", 0.944, 0.1197, 0.6706], ["O", 0.5218, 0.3266, 0.735], ["O", 0.9255, 0.9189, 0.8042], ["O", 0.0141, 0.692, 0.8706], ["La", 0.2912, 0.4732, 0.9287], ["Hf", 0.7545, 0.4859, 0.7313], ["O", 0.1186, 0.2596, 0.8366], ["O", 0.3382, 0.6839, 0.9612], ["La", 0.8771, 0.1318, 0.8088], ["O", 0.267, 0.3715, 0.7455], ["Hf", 0.4898, 0.6799, 0.8619], ["O", 0.3484, 0.677, 0.6327], ["O", 0.2845, 0.8207, 0.9069], ["O", 0.6613, 0.1611, 0.6811], ["La", 0.5766, 0.2564, 0.7872], ["La", 0.705, 0.693, 0.8013], ["O", 0.5031, 0.4942, 0.6337], ["La", 0.6438, 0.0745, 0.7281], ["La", 0.3323, 0.2503, 0.861], ["O", 0.7698, 0.4893, 0.9135], ["La", 0.8771, 0.9117, 0.7389], ["O", 0.8862, 0.1295, 0.7359], ["O", 0.0003, 0.506, 0.9635], ["O", 0.602, 0.07, 0.9141], ["O", 0.2914, 0.2414, 0.9115], ["La", 0.4779, 0.6594, 0.7303], ["O", 0.8282, 0.182, 0.6331], ["Hf", 0.2267, 0.815, 0.8585], ["O", 0.6422, 0.8532, 0.7674], ["La", 0.6994, 0.6905, 0.9302], ["N", 0.3448, 0.7462, 0.6999], ["La", 0.4922, 0.8939, 0.6631], ["La", 0.0049, 0.557, 0.8007], ["O", 0.6661, 0.3322, 0.6322], ["O", 0.2841, 0.6521, 0.7638], ["O", 0.3358, 0.0587, 0.7013], ["O", 0.7557, 0.5006, 0.806], ["O", 0.6818, 0.3224, 0.9654], ["O", 0.893, 0.3554, 0.8451], ["O", 0.4238, 0.0044, 0.7629], ["La", 0.2537, 0.4889, 0.6666], ["O", 0.6629, 0.8459, 0.6338], ["O", 0.8214, 0.1355, 0.9664], ["O", 0.2073, 0.8424, 0.6316], ["O", 0.5543, 0.2683, 0.8725], ["O", 0.1455, 0.0367, 0.7494], ["La", 0.9334, 0.9034, 0.865], ["O", 0.5089, 0.7273, 0.9075], ["La", 0.1793, 0.0063, 0.8006], ["La", 0.6292, 0.0854, 0.8634], ["O", 0.1526, 0.8612, 0.9646], ["O", 0.9385, 0.8853, 0.6925], ["O", 0.4739, 0.6337, 0.8159], ["O", 0.7191, 0.6442, 0.7454], ["La", 0.4453, 0.8424, 0.7981], ["O", 0.1893, 0.8028, 0.8111], ["O", 0.5037, 0.4954, 0.9607], ["O", 0.6631, 0.8792, 0.6995], ["N", 0.1348, 0.2987, 0.9603], ["La", 0.0344, 0.6912, 0.9277], ["O", 0.9891, 0.4915, 0.6326], ["O", 0.3414, 0.1657, 0.9657], ["O", 0.6529, 0.8317, 0.9628], ["Hf", 0.4623, 0.867, 0.9312], ["La", 0.5177, 0.2491, 0.9289], ["La", 0.7694, 0.4952, 0.8638], ["O", 0.1531, 0.3177, 0.6323], ["La", 0.2744, 0.4267, 0.7957], ["O", 0.3257, 0.4797, 0.8728], ["La", 0.1537, 0.9607, 0.6648], ["La", 0.1184, 0.0803, 0.9437], ["O", 0.3702, 0.2596, 0.8054], ["La", 0.7153, 0.7042, 0.6671], ["Hf", 0.0912, 0.407, 0.8602]]}, "definitions": "The barrier for holes is the channel's valence edge less the insulator's, and that for electrons is the insulator's conduction edge less the channel's. By our own rule, the glass's valence edge passes over one filled level for every 20 anions, which in oxides usually puts it 0.2 to 0.7 eV under the highest, and with nitrogen can put it further. Its conduction edge passes over up to as many empty levels that are spread over fewer than ten atoms.", "notes_on_the_results": {"caveats": ["Half or more of this design's stacks partly crystallised, so its mean barriers aren't those of a wholly amorphous insulator."]}, "run_times": ["r²SCAN and HSE06 on the channel's crystal (8 atoms): 8 s on 16 vCPUs (Intel Xeon).", "melt, quench and vibrations of the glass with PET-MAD, 6 runs (91 atoms): 1,690 to 2,629 s each on 4 vCPUs (AMD EPYC).", "r²SCAN relaxation of the glass in the DFT code, 6 runs (91 atoms): 607 to 926 s each on 16 vCPUs (AMD EPYC, Intel Xeon).", "levels of the glass in the DFT code, once with HSE06 and twice with dielectric-dependent PBE0, 6 runs (91 atoms): 350 to 591 s each on 16 vCPUs (AMD EPYC, Intel Xeon).", "melt and quench of the insulator on the channel with PET-MAD, 10 runs (268 atoms): 697 to 2,381 s each on 16 vCPUs (AMD EPYC, Intel Xeon).", "r²SCAN relaxation of the stack in the DFT code, 10 runs (364 atoms): 300 to 1,022 s each on 16 vCPUs (AMD EPYC)."]}